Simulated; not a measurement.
{"formula": "Sc2Se3", "space_group": "Fddd", "property": "self-trapping of a carrier as a small polaron", "of": {"carrier": "electron"}, "method": {"name": "r²SCAN supercell at one k-point, searched from several distortions in PBEsol, with the carrier's self-interaction avoided by taking its energy from an orbital of the distorted, neutral cell and its forces from a run with a twentieth of it", "program": "VASP 6.6.1, with our DFT code for the permittivities", "known_error": "In 34 cases in oxides and halides, of which only three were free holes, it agreed with measurement on whether a carrier traps itself."}, "notes": ["A starting distortion around a single atom was calculated for Sc, and for no other element."], "structure": {"origin_choice": 2, "cell": {"a": 7.724, "b": 10.88, "c": 23.077}, "sites": [["Sc", "16g", 0.125, 0.125, 0.042], ["Sc", "16g", 0.125, 0.125, 0.3762], ["Se", "16e", 0.3704, 0.125, 0.125], ["Se", "32h", 0.1198, 0.3722, 0.2066]], "relaxed_in": "r²SCAN", "starting_structure": "a calculated one from the Materials Project"}, "values": {"trapping_energy_eV": 0.0}, "ground_state": {"method": "r²SCAN", "program": "our DFT code", "energy_above_hull_meV_per_atom": 0, "magnetic_order": "none"}, "notes_on_the_results": {"notes": ["The supercell has 60 atoms, and its images lie 10.9 Å apart. In that cell, at one mean-value k-point, away from Γ, VASP relaxed three starting distortions with PBEsol, in which none bound the electron, and then the likeliest of them with r²SCAN. In r²SCAN, at that k-point, the undistorted cell's lowest empty orbital is 89% on Sc and 11% on Se, counting only what lies within spheres about the atoms, which would miss much of it if it is s-like.", "No self-trapped electron was found. From the likeliest starting structure it spread too far to count as localised in both functionals, even when the forces that it exerts on the atoms were artificially increased. So the trapping energy is given as 0. A large polaron, wider than the cell, isn't ruled out.", "The remaining notes are on the crystal's structure and ground state.", "At its size, the gap in r²SCAN is typically 20 to 40% too narrow, by our tests, and can be under half the real one."]}, "run_times": {"this_property": ["Our DFT code, r²SCAN single point (20 atoms, 25 k-points): 17 s on 4 vCPUs (Intel Xeon Platinum 8488C).", "Our DFT code, r²SCAN DFPT Γ-point phonons, permittivity and Born charges with their ground state (20 atoms, 48 k-points, further k-points of its own for the field's response): 8 s on one H100 GPU."]}}